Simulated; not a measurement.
{"series": "CH3C(CH)C(CH2)CH3*, on the clean faces of conductors", "what_changes": "the face", "about": "These values are gathered from the members' own records, and the series may have further members that aren't given here. A pair of members is compared in the methods that have both. The methods disagree on it if two put it in opposite orders, each by more than any stated margin, and it's otherwise too close to tell if one is within that margin. Signs are counted likewise. A percentage is null where the mean size is within the margin. Agreement between methods doesn't show that they're right.", "quantities": [{"quantity": "the energy of 6 CH4(g) → CH3C(CH)C(CH2)CH3* + 7.5 H2(g), in eV", "methods_and_checks": ["Plane-wave PAW DFT. rev-vdW-DF2 made the structures and vibrations, from starts that learned potentials proposed, and r²SCAN+rVV10, optB88-vdW and RPBE are single points on those structures. optB88-vdW is close kin to rev-vdW-DF2, so their agreement shows little, and RPBE has no dispersion, so it binds large fragments too weakly. A star marks what is adsorbed. Each fragment is alone in its cell on a clean face, where a film that grows is crowded and rough. Energies are electronic, with no zero-point energy unless they say so. Against 9 binding energies of H, O and small molecules on Ru, Rh and Ir, derived from measurements, the mean absolute error was 0.33 eV (29% of the mean size) in rev-vdW-DF2, 0.49 (43%) in r²SCAN+rVV10, 0.33 (29%) in optB88-vdW and 0.29 (25%) in RPBE. In rev-vdW-DF2, all of them were too strong. RPBE's error is mostly that of NH₃ and two alkanes, which it binds too weakly or not at all. In rev-vdW-DF2, 7 differences between them of over 0.2 eV (0.61 on average) were 25% off, and 100% had the right sign. So rev-vdW-DF2 missed our pass mark (0.2 eV and 25%, with differences under 50% off and 85% right in sign). Trends between faces are barely tested. No measured case had a halogen, a precursor or a large ligand, or was on Mo or a compound."], "members": [{"member": "CsCl-type RuSi(110)", "rev-vdW-DF2": 4.93, "r²SCAN+rVV10": 5.57, "optB88-vdW": 4.96, "RPBE": 7.17}, {"member": "Ru(0001)", "rev-vdW-DF2": 3.46, "r²SCAN+rVV10": 3.82, "optB88-vdW": 3.65, "RPBE": 5.91}, {"member": "Ru(10-11)", "rev-vdW-DF2": 3.29, "r²SCAN+rVV10": 3.63, "optB88-vdW": 3.48, "RPBE": 5.76}, {"member": "Ru(10-15)", "rev-vdW-DF2": 3.45, "r²SCAN+rVV10": 3.78, "optB88-vdW": 3.61, "RPBE": 5.9}, {"member": "RuAl(110)", "rev-vdW-DF2": 4.13, "r²SCAN+rVV10": 4.54, "optB88-vdW": 4.26, "RPBE": 6.35}], "agreement": {"margin": 0.05, "all methods but RPBE": {"on_each_member's_sign": {"agree": 5, "disagree": 0}, "on_each_pair's_order": {"agree": 9, "disagree": 0, "too_close_to_tell": 1}}, "all methods": {"on_each_member's_sign": {"agree": 5, "disagree": 0}, "on_each_pair's_order": {"agree": 9, "disagree": 0, "too_close_to_tell": 1}}, "r²SCAN+rVV10 against rev-vdW-DF2": {"on_each_member's_sign": {"agree": 5, "disagree": 0}, "on_each_pair's_order": {"agree": 9, "disagree": 0, "too_close_to_tell": 1}, "mean_difference": 0.416, "mean_absolute_difference_as_percent_of_the_mean_size": 10.8, "mean_absolute_difference_in_changes_between_members_as_percent_of_their_mean_size": 17.4}, "optB88-vdW against rev-vdW-DF2": {"on_each_member's_sign": {"agree": 5, "disagree": 0}, "on_each_pair's_order": {"agree": 9, "disagree": 0, "too_close_to_tell": 1}, "mean_difference": 0.14, "mean_absolute_difference_as_percent_of_the_mean_size": 3.6, "mean_absolute_difference_in_changes_between_members_as_percent_of_their_mean_size": 9.6}, "RPBE against rev-vdW-DF2": {"on_each_member's_sign": {"agree": 5, "disagree": 0}, "on_each_pair's_order": {"agree": 9, "disagree": 0, "too_close_to_tell": 1}, "mean_difference": 2.37, "mean_absolute_difference_as_percent_of_the_mean_size": 61.4, "mean_absolute_difference_in_changes_between_members_as_percent_of_their_mean_size": 17.9}}}]}